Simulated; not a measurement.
{"formula": "MnWO3F2", "space_group": "Cmcm", "property": "refractive index and optical absorption", "method": {"name": "r²SCAN+U by independent particles, moved to HSE06's gap, without excitons, local fields, phonons or spin–orbit coupling", "program": "dft", "known_error": "We have no test on magnets, and in our tests on 54 other crystals with direct gaps over 1.2 eV, it missed the refractive index measured below the gap by 3% on average."}, "notes": ["In a magnet one shift for all transitions is crude, and those within an ion's own shell, which colour many such crystals, are missing. If p, d or f levels of W form a band edge, spin–orbit coupling mixes them, which can brighten a weak or forbidden transition, though not one that parity forbids, and can shrink the spread between polarisations.", "The onsets share the error of HSE06's gap. In our tests on 44 magnetic insulators of 3d metals, HSE06 missed the measured gap, mostly an edge of absorption, by 0.7 eV on average, and was usually too wide.", "The remaining notes are on the crystal's structure and ground state.", "In our tests on oxides of divalent Mn or Ni, the gap in r²SCAN with a U was mostly too narrow, by up to 1.8 eV.", "r²SCAN+U can choose the wrong magnetic order, or give one to a crystal that really has none."], "caution": "Some of these results are doubtful; see the notes after them.", "structure": {"cell": {"a": 3.668, "b": 10.369, "c": 9.787}, "sites": [["Mn", "4a", 0, 0, 0], ["W", "4c", 0, 0.2737, 0.25], ["O", "4c", 0, 0.8194, 0.25], ["O", "8f", 0, 0.1667, 0.112], ["F", "8f", 0, 0.4331, 0.111]], "relaxed_in": "r²SCAN+U (U = 1.7 eV on Mn and 3 eV on W)", "starting_structure": "a calculated one from the Open Quantum Materials Database"}, "values": {"refractive_index_at_long_wavelengths": 1.89, "electronic_permittivity": 3.59, "refractive_index_at_589_nm": 1.94, "refractive_index_at_589_nm_by_polarisation": {"along a": 1.94, "along b": 1.89, "along c": 1.99}, "birefringence_at_long_wavelengths": 0.086, "birefringence_at_589_nm": 0.097, "abbe_number": 26, "onset_of_direct_absorption_at_1_per_μm_eV": 3.8, "onset_above_band_gap_eV": 0.1, "onset_of_direct_absorption_at_10_per_μm_eV": 4.71, "direct_absorption_at_589_nm_per_μm": 0, "efficiency_of_an_ideal_solar_cell_0.5_μm_thick_by_direct_absorption_percent": 0.3}, "ground_state": {"method": "r²SCAN+U", "program": "dft", "energy_above_hull_meV_per_atom": 0, "magnetic_order": "antiferromagnetic"}, "notes_on_the_results": {"notes": ["Every transition is moved up by 0.89 eV, which makes the least direct gap 3.70 eV, as in HSE06. That is also its band gap.", "The transition across r²SCAN+U's least direct gap is weak: its Kane energy 2|p|²/m is 0.08 eV, as a mean over polarisations (0.25 along a, 0.00 along b and 0.00 along c). That is summed over the 2 transitions within about 0.03 eV of the lowest. The first transition at that point whose mean Kane energy is 1 eV or more lies 1.99 eV higher.", "Some polarisation reaches 1 per μm at 3.71 eV, and at 4.15 eV all of them do, a spread of 0.43 eV. By axis, it is first reached at 3.71 eV along a, 3.99 eV along b and 4.15 eV along c. In between, the strongest absorption falls back to 1.8 per μm, at 4.09 eV.", "Up to 11 eV, the mean ε₂, smoothed by 0.1 eV, has peaks of 6.0 at 6.4 eV and 3.5 at 7.9 eV.", "The order of its spins splits polarisations that the given structure makes alike, so the spread of the onsets is unsure, and the birefringence may owe something to that order.", "The remaining notes are on the crystal's structure and ground state.", "The crystal's relaxation began in space group P2_1/m with 14 atoms in the primitive cell, and ended within 0.03 Å of the higher symmetry of space group Cmcm."]}, "run_times": {"this_property": ["HSE06 single point with band energies (28 atoms, 24 k-points, bands at 5 k-points, spin-polarised): 97 s on 16 vCPUs (AMD EPYC).", "r²SCAN+U single point with independent-particle optics, 2 runs (28 atoms, 96 k-points, spin-polarised): 46 s (1 k-point for the optics, 84 empty bands) and 32 min (121 empty bands, k·p interpolation between the k-points) on 16 vCPUs.", "Together these used 9.1 vCPU-hours."]}}